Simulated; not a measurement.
{"formula": "Sc4Ag3Sn", "space_group": "P4/mmm", "property": "relaxed structure and formation energy", "method": {"name": "r²SCAN", "program": "dft", "known_error": "On alloys and other crystals with few anions or none in our tests, it missed measured formation enthalpies by 0.05 eV per atom and volumes by 1.5% on average. Its competing phases and elements may have used any of our builds. Put on one zero, their energies agreed within 0.13 meV per atom in nine of ten, but about one magnetic run in fifty ended in another state."}, "notes": ["A learned potential took the relaxation's first steps, and DFT finished it. No distortion of lower symmetry was looked for, except any that an order of spins or orbitals brings, so the crystal may be unstable against one.", "The values with spin–orbit coupling rest on a further run, with no atom moved. All the others leave it out.", "The hull is built from a list of measured and predicted phases of these elements, in the same method. Most of those were relaxed by a learned potential and then loosely by DFT, which in a few left the potential's cell as it was.", "In our tests the cohesive energies of 22 transition metals missed by 0.4 eV per atom on average, and a compound carries its elements' errors in proportion.", "The states at the Fermi level are averaged over about 0.1 eV.", "A label such as Ag1 counts that element's sites, in the structure's order.", "The formation energy is relative to hcp Sc (ferromagnetic in r²SCAN, unlike the real metal; the moments lower that metal by about 40 meV per Sc atom), fcc Ag and grey Sn.", "Our list of phases has no other structure of this formula, so none was compared.", "r²SCAN puts grey tin, the reference for Sn, about 0.1 eV per atom too far below white tin, the metal (against the real difference in Mehl et al., arXiv:2010.07168). So a metal's formation energy can be about 0.1 eV too high for each Sn atom, as our fit to measured intermetallics also finds, with a wide scatter. That changes its energy above the hull only where elemental Sn is a competing phase."], "structure": {"cell": {"a": 4.876, "c": 6.936}, "sites": [["Sc", "4i", 0, 0.5, 0.241], ["Ag", "1a", 0, 0, 0], ["Ag", "1b", 0, 0, 0.5], ["Ag", "1c", 0.5, 0.5, 0], ["Sn", "1d", 0.5, 0.5, 0.5]], "relaxed_in": "r²SCAN", "before_relaxation": {"source": "a calculated one from the Alexandria database", "space_group": "P4/mmm", "cell": {"a": 4.889, "c": 6.991}, "sites": [["Sc", "4i", 0, 0.5, 0.2416], ["Ag", "1a", 0, 0, 0], ["Ag", "1b", 0, 0, 0.5], ["Ag", "1c", 0.5, 0.5, 0], ["Sn", "1d", 0.5, 0.5, 0.5]]}}, "values": {"formation_energy_eV_per_atom": -0.39, "energy_above_hull_meV_per_atom": 45, "cohesive_energy_eV_per_atom": 3.89, "band_gap_eV": 0.0, "states_at_fermi_level_per_eV_per_atom": 0.76, "unenhanced_sommerfeld_coefficient_mJ_per_K2_per_mol_of_atoms": 1.78, "density_g_per_cm3": 6.26, "volume_Å3_per_atom": 20.61, "magnetic_order": "none", "formation_energy_with_spin_orbit_eV_per_atom": -0.392, "band_gap_with_spin_orbit_eV": 0.0, "states_at_fermi_level_with_spin_orbit_per_eV_per_atom": 0.75, "dimensions_of_bonding": 3, "is_polar": false, "nearest_neighbours_Å": {"Sc–Ag": 2.96, "Sc–Sn": 3.03}, "neighbours": {"Sc": "6 Ag (4 at 2.96 and 2 at 3.03 Å), 2 Sn at 3.03 Å and 6 Sc (1 at 3.34, 4 at 3.45 and 1 at 3.59 Å)", "Ag1": "8 Sc at 2.96 Å and 6 Ag (4 at 3.45 and 2 at 3.47 Å)", "Ag2": "8 Sc at 3.03 Å, 4 Sn at 3.45 Å and 2 Ag at 3.47 Å", "Ag3": "8 Sc at 2.96 Å, 4 Ag at 3.45 Å and 2 Sn at 3.47 Å", "Sn": "8 Sc at 3.03 Å and 6 Ag (4 at 3.45 and 2 at 3.47 Å)"}, "lowest_mixture_of_other_formulas": [{"formula": "ScAg", "space_group": "Pm-3m", "share_of_atoms": 0.417, "formation_energy_eV_per_atom": -0.266, "structure_is_from": "the Materials Project"}, {"formula": "Sc5Sn3", "space_group": "P6_3/mcm", "share_of_atoms": 0.333, "formation_energy_eV_per_atom": -0.753, "structure_is_from": "the Materials Project"}, {"formula": "ScAg2", "space_group": "I4/mmm", "share_of_atoms": 0.25, "formation_energy_eV_per_atom": -0.292, "structure_is_from": "the Materials Project"}], "energy_above_that_mixture_meV_per_atom": 45}, "notes_on_the_results": {"notes": ["No lower state came from starting with parallel or opposed spins."]}, "run_times": {"relaxation_and_ground_state": ["The learned potential PET-MAD, first guess at the structure, which DFT may not use (8 atoms): 17 s on 4 vCPUs (AMD EPYC).", "r²SCAN single point, 17 runs: from 6 s (8 atoms, 64 k-points, spin-polarised) to 23 s (16 atoms, 100 k-points, spin-polarised, light settings) on 4 vCPUs (AMD EPYC), summing to 3.6 min.", "r²SCAN relaxation (8 atoms, 256 k-points, 4 steps): 9 s on 4 vCPUs (AMD EPYC).", "r²SCAN single point with band energies (8 atoms, 256 k-points, bands at 129 k-points): 15 s on 4 vCPUs (AMD EPYC).", "r²SCAN single point with density of states (8 atoms, 108 k-points, 864-point k-mesh for the density of states): 12 s on 4 vCPUs (AMD EPYC).", "r²SCAN+SOC single point with density of states (8 atoms, 108 k-points, 864-point k-mesh for the density of states): 16 s on 16 vCPUs (AMD EPYC).", "Together these used 22 vCPU-minutes."]}}